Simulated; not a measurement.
{"formula": "La2ZnPdO6", "space_group": "P2_1/c", "property": "refractive index and optical absorption", "method": {"name": "r²SCAN by independent particles, moved to HSE06's gap, without excitons, local fields, phonons or spin–orbit coupling", "program": "dft", "known_error": "In our tests on 54 crystals with direct gaps over 1.2 eV, it missed the refractive index measured below the gap by 3% on average, while Abbe numbers were about a quarter too high, and absorption near the edge was often only half the measured."}, "notes": ["r²SCAN misplaces the f levels of La, so the transitions from or to them are unreliable.", "If this gap lies between the filled and the empty d levels of Pd, excitations within that shell can absorb light far below it.", "The onsets share the error of HSE06's gap. We have no test on such crystals, and in our tests on nine compounds of Pd, Pt or Ir without moments, none an oxide, fluoride or chloride, HSE06 missed the measured gap by 0.3 eV on average, either way.", "Coordinates of k are in the reciprocal axes of the conventional cell.", "The remaining notes are on the crystal's structure and ground state.", "The gap of an oxide of Zn, Cd, In or tetravalent Sn in r²SCAN is often half the real one."], "structure": {"cell": {"a": 5.583, "b": 5.652, "c": 9.673, "beta": 125.22}, "sites": [["La", "4e", 0.2594, 0.0451, 0.7496], ["Zn", "2a", 0, 0, 0], ["Pd", "2d", 0.5, 0, 0.5], ["O", "4e", 0.169, 0.0186, 0.253], ["O", "4e", 0.2573, 0.7064, 0.0448], ["O", "4e", 0.3409, 0.213, 0.0456]], "relaxed_in": "r²SCAN", "starting_structure": "a calculated one from the Alexandria database"}, "values": {"refractive_index_at_long_wavelengths": 2.46, "electronic_permittivity": 6.05, "refractive_index_at_589_nm": 2.62, "refractive_index_at_589_nm_by_polarisation": {"at 57° from c": 2.61, "along b": 2.63, "at 22° from a": 2.64}, "birefringence_at_long_wavelengths": 0.029, "birefringence_at_589_nm": 0.035, "abbe_number": 11, "onset_of_direct_absorption_at_1_per_μm_eV": 3.27, "onset_above_band_gap_eV": 0.33, "onset_of_direct_absorption_at_10_per_μm_eV": 3.54, "direct_absorption_at_589_nm_per_μm": 0, "efficiency_of_an_ideal_solar_cell_0.5_μm_thick_by_direct_absorption_percent": 2.7}, "ground_state": {"method": "r²SCAN", "program": "dft", "energy_above_hull_meV_per_atom": 0, "magnetic_order": "none"}, "notes_on_the_results": {"notes": ["Every transition is moved up by 1.23 eV, which makes the least direct gap 2.95 eV, as in HSE06. That is also its band gap, to within 0.02 eV.", "The transition across r²SCAN's least direct gap, at the zone-boundary point k = (0.5, 0.5, −0.5), is forbidden or nearly so: its Kane energy 2|p|²/m is under 0.01 eV. The first transition at that point whose mean Kane energy is 1 eV or more lies 2.90 eV higher.", "Direct absorption that is under 1 per μm, but can still matter in a thick piece, begins at the least direct gap of 2.95 eV.", "The polarisations' onsets lie close together: their spread, from where one reaches 1 per μm to where all do, is 0.06 eV.", "Up to 10 eV, the mean ε₂, smoothed, has peaks of 13 at 4.1 eV and 3.2 at 6.8 eV.", "Sunlight (AM1.5G) offers 2.2 mA/cm² above the band gap of 2.94 eV, of which a film 500 nm thick on a mirror, with no reflection at its front, absorbs 1.1. With only the radiative loss of a perfect absorber with that gap, a film's efficiency would be 2.7%."]}, "run_times": {"this_property": ["HSE06 single point (20 atoms, 32 k-points): 23 s on 16 vCPUs (AMD EPYC).", "r²SCAN single point with independent-particle optics, 2 runs (20 atoms, 72 k-points): 39 s (1 k-point for the optics, 86 empty bands) and 9.4 min (114 empty bands) on 4 vCPUs (AMD EPYC).", "Together these used 46 vCPU-minutes."]}}